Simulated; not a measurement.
{"series": "dissociative adsorption, as the crystal changes (reaction: GeH₃CH₃(g) → GeH₂CH₃* + H*; face: (001)-2×1; cover of the other sites: none; site: the two atoms of one dimer)", "what_changes": "the crystal", "about": "These values are gathered from the members' own records, and the series may have further members that aren't given here. A pair of members is compared in the methods that have both. The methods disagree on it if two put it in opposite orders, each by more than any stated margin, and it's otherwise too close to tell if one is within that margin. Signs are counted likewise. A percentage is null where the mean size is within the margin. Agreement between methods doesn't show that they're right.", "quantities": [{"quantity": "the barrier from the lowest earlier minimum on the surface to the saddle, in eV", "methods_and_checks": ["Plane-wave PAW DFT on slabs in the DFT code, with no zero-point terms. A learned potential proposed the structures, r²SCAN+rVV10 converged them, and any other method is a single point on those. This sort of step missed our check against measurements. Against 3 measured activation energies of hydrides' and HCl's sticking on Si(001) and Ge(001), with zero-point terms added and the lowest of our mechanisms for each, r²SCAN+rVV10 was off by 0.33 eV on average (98% of their mean size), and too low in each. On the same structures the error was 0.26 eV (77%) in HSE06-D3(BJ), 0.21 eV (62%) in rev-vdW-DF2, 0.19 eV (57%) in RPBE. An apparent activation energy of sticking is only a rough measure of the saddle's energy from the gas. RPBE has no dispersion term, so can put a state that dispersion binds, as it does a large adsorbed molecule, far too high. The methods' agreement is therefore also counted without it."], "members": [{"member": "Ge, at the two atoms of one dimer (bare Ge and bare Ge)", "r²SCAN+rVV10": 0.64, "HSE06-D3(BJ)": 0.72, "rev-vdW-DF2": 0.69, "RPBE": 0.56}, {"member": "Si, at the two atoms of one dimer (bare Si and bare Si)", "r²SCAN+rVV10": 0.37, "HSE06-D3(BJ)": 0.41, "rev-vdW-DF2": 0.4, "RPBE": 0.21}], "agreement": {"margin": 0.03, "all methods but RPBE": {"on_each_member's_sign": {"agree": 2, "disagree": 0}, "on_each_pair's_order": {"agree": 1, "disagree": 0}}, "all methods": {"on_each_member's_sign": {"agree": 2, "disagree": 0}, "on_each_pair's_order": {"agree": 1, "disagree": 0}}, "HSE06-D3(BJ) against r²SCAN+rVV10": {"on_each_member's_sign": {"agree": 2, "disagree": 0}, "on_each_pair's_order": {"agree": 1, "disagree": 0}, "mean_difference": 0.06, "mean_absolute_difference_as_percent_of_the_mean_size": 11.9, "mean_absolute_difference_in_changes_between_members_as_percent_of_their_mean_size": 14.8}, "rev-vdW-DF2 against r²SCAN+rVV10": {"on_each_member's_sign": {"agree": 2, "disagree": 0}, "on_each_pair's_order": {"agree": 1, "disagree": 0}, "mean_difference": 0.04, "mean_absolute_difference_as_percent_of_the_mean_size": 7.9, "mean_absolute_difference_in_changes_between_members_as_percent_of_their_mean_size": 7.4}, "RPBE against r²SCAN+rVV10": {"on_each_member's_sign": {"agree": 2, "disagree": 0}, "on_each_pair's_order": {"agree": 1, "disagree": 0}, "mean_difference": -0.12, "mean_absolute_difference_as_percent_of_the_mean_size": 23.8, "mean_absolute_difference_in_changes_between_members_as_percent_of_their_mean_size": 29.6}}}, {"quantity": "the largest rise on the whole way from the reactants to the products, any desorption included, in eV", "methods_and_checks": ["Plane-wave PAW DFT on slabs in the DFT code, with no zero-point terms. A learned potential proposed the structures, r²SCAN+rVV10 converged them, and any other method is a single point on those. This sort of step missed our check against measurements. Against 3 measured activation energies of hydrides' and HCl's sticking on Si(001) and Ge(001), with zero-point terms added and the lowest of our mechanisms for each, r²SCAN+rVV10 was off by 0.33 eV on average (98% of their mean size), and too low in each. On the same structures the error was 0.26 eV (77%) in HSE06-D3(BJ), 0.21 eV (62%) in rev-vdW-DF2, 0.19 eV (57%) in RPBE. An apparent activation energy of sticking is only a rough measure of the saddle's energy from the gas. RPBE has no dispersion term, so can put a state that dispersion binds, as it does a large adsorbed molecule, far too high. The methods' agreement is therefore also counted without it."], "members": [{"member": "Ge, at the two atoms of one dimer (bare Ge and bare Ge)", "r²SCAN+rVV10": 0.64, "HSE06-D3(BJ)": 0.72, "rev-vdW-DF2": 0.69, "RPBE": 0.72}, {"member": "Si, at the two atoms of one dimer (bare Si and bare Si)", "r²SCAN+rVV10": 0.37, "HSE06-D3(BJ)": 0.41, "rev-vdW-DF2": 0.4, "RPBE": 0.21}], "agreement": {"margin": 0.03, "all methods but RPBE": {"on_each_member's_sign": {"agree": 2, "disagree": 0}, "on_each_pair's_order": {"agree": 1, "disagree": 0}}, "all methods": {"on_each_member's_sign": {"agree": 2, "disagree": 0}, "on_each_pair's_order": {"agree": 1, "disagree": 0}}, "HSE06-D3(BJ) against r²SCAN+rVV10": {"on_each_member's_sign": {"agree": 2, "disagree": 0}, "on_each_pair's_order": {"agree": 1, "disagree": 0}, "mean_difference": 0.06, "mean_absolute_difference_as_percent_of_the_mean_size": 11.9, "mean_absolute_difference_in_changes_between_members_as_percent_of_their_mean_size": 14.8}, "rev-vdW-DF2 against r²SCAN+rVV10": {"on_each_member's_sign": {"agree": 2, "disagree": 0}, "on_each_pair's_order": {"agree": 1, "disagree": 0}, "mean_difference": 0.04, "mean_absolute_difference_as_percent_of_the_mean_size": 7.9, "mean_absolute_difference_in_changes_between_members_as_percent_of_their_mean_size": 7.4}, "RPBE against r²SCAN+rVV10": {"on_each_member's_sign": {"agree": 2, "disagree": 0}, "on_each_pair's_order": {"agree": 1, "disagree": 0}, "mean_difference": -0.04, "mean_absolute_difference_as_percent_of_the_mean_size": 23.8, "mean_absolute_difference_in_changes_between_members_as_percent_of_their_mean_size": 88.9}}}, {"quantity": "the saddle's energy from the gas, in eV", "methods_and_checks": ["Plane-wave PAW DFT on slabs in the DFT code, with no zero-point terms. A learned potential proposed the structures, r²SCAN+rVV10 converged them, and any other method is a single point on those. This sort of step missed our check against measurements. Against 3 measured activation energies of hydrides' and HCl's sticking on Si(001) and Ge(001), with zero-point terms added and the lowest of our mechanisms for each, r²SCAN+rVV10 was off by 0.33 eV on average (98% of their mean size), and too low in each. On the same structures the error was 0.26 eV (77%) in HSE06-D3(BJ), 0.21 eV (62%) in rev-vdW-DF2, 0.19 eV (57%) in RPBE. An apparent activation energy of sticking is only a rough measure of the saddle's energy from the gas. RPBE has no dispersion term, so can put a state that dispersion binds, as it does a large adsorbed molecule, far too high. The methods' agreement is therefore also counted without it."], "members": [{"member": "Ge, at the two atoms of one dimer (bare Ge and bare Ge)", "r²SCAN+rVV10": 0.07, "HSE06-D3(BJ)": 0.05, "rev-vdW-DF2": 0.24, "RPBE": 0.72}, {"member": "Si, at the two atoms of one dimer (bare Si and bare Si)", "r²SCAN+rVV10": -0.32, "HSE06-D3(BJ)": -0.41, "rev-vdW-DF2": -0.24, "RPBE": 0.23}], "agreement": {"margin": 0.03, "all methods but RPBE": {"on_each_member's_sign": {"agree": 2, "disagree": 0}, "on_each_pair's_order": {"agree": 1, "disagree": 0}}, "all methods": {"on_each_member's_sign": {"agree": 1, "disagree": 1}, "on_each_pair's_order": {"agree": 1, "disagree": 0}}, "HSE06-D3(BJ) against r²SCAN+rVV10": {"on_each_member's_sign": {"agree": 2, "disagree": 0}, "on_each_pair's_order": {"agree": 1, "disagree": 0}, "mean_difference": -0.055, "mean_absolute_difference_as_percent_of_the_mean_size": 28.2, "mean_absolute_difference_in_changes_between_members_as_percent_of_their_mean_size": 17.9}, "rev-vdW-DF2 against r²SCAN+rVV10": {"on_each_member's_sign": {"agree": 2, "disagree": 0}, "on_each_pair's_order": {"agree": 1, "disagree": 0}, "mean_difference": 0.125, "mean_absolute_difference_as_percent_of_the_mean_size": 64.1, "mean_absolute_difference_in_changes_between_members_as_percent_of_their_mean_size": 23.1}, "RPBE against r²SCAN+rVV10": {"on_each_member's_sign": {"agree": 1, "disagree": 1}, "on_each_pair's_order": {"agree": 1, "disagree": 0}, "mean_difference": 0.6, "mean_absolute_difference_as_percent_of_the_mean_size": 307.7, "mean_absolute_difference_in_changes_between_members_as_percent_of_their_mean_size": 25.6}}}, {"quantity": "the adsorption energy, in eV", "methods_and_checks": ["Plane-wave PAW DFT on slabs in the DFT code, with no zero-point terms. A learned potential proposed the structures, r²SCAN+rVV10 converged them, and any other method is a single point on those. This sort of step missed our check against measurements. Against 3 measured activation energies of hydrides' and HCl's sticking on Si(001) and Ge(001), with zero-point terms added and the lowest of our mechanisms for each, r²SCAN+rVV10 was off by 0.33 eV on average (98% of their mean size), and too low in each. On the same structures the error was 0.26 eV (77%) in HSE06-D3(BJ), 0.21 eV (62%) in rev-vdW-DF2, 0.19 eV (57%) in RPBE. An apparent activation energy of sticking is only a rough measure of the saddle's energy from the gas. RPBE has no dispersion term, so can put a state that dispersion binds, as it does a large adsorbed molecule, far too high. The methods' agreement is therefore also counted without it."], "members": [{"member": "Ge, at the two atoms of one dimer (bare Ge and bare Ge)", "r²SCAN+rVV10": -0.57, "HSE06-D3(BJ)": -0.67, "rev-vdW-DF2": -0.45, "RPBE": 0.16}, {"member": "Si, at the two atoms of one dimer (bare Si and bare Si)", "r²SCAN+rVV10": -0.69, "HSE06-D3(BJ)": -0.82, "rev-vdW-DF2": -0.64, "RPBE": 0.01}], "agreement": {"margin": 0.03, "all methods but RPBE": {"on_each_member's_sign": {"agree": 2, "disagree": 0}, "on_each_pair's_order": {"agree": 1, "disagree": 0}}, "all methods": {"on_each_member's_sign": {"agree": 0, "disagree": 1, "too_close_to_tell": 1}, "on_each_pair's_order": {"agree": 1, "disagree": 0}}, "HSE06-D3(BJ) against r²SCAN+rVV10": {"on_each_member's_sign": {"agree": 2, "disagree": 0}, "on_each_pair's_order": {"agree": 1, "disagree": 0}, "mean_difference": -0.115, "mean_absolute_difference_as_percent_of_the_mean_size": 18.3, "mean_absolute_difference_in_changes_between_members_as_percent_of_their_mean_size": 25.0}, "rev-vdW-DF2 against r²SCAN+rVV10": {"on_each_member's_sign": {"agree": 2, "disagree": 0}, "on_each_pair's_order": {"agree": 1, "disagree": 0}, "mean_difference": 0.085, "mean_absolute_difference_as_percent_of_the_mean_size": 13.5, "mean_absolute_difference_in_changes_between_members_as_percent_of_their_mean_size": 58.3}, "RPBE against r²SCAN+rVV10": {"on_each_member's_sign": {"agree": 0, "disagree": 1, "too_close_to_tell": 1}, "on_each_pair's_order": {"agree": 1, "disagree": 0}, "mean_difference": 0.715, "mean_absolute_difference_as_percent_of_the_mean_size": 113.5, "mean_absolute_difference_in_changes_between_members_as_percent_of_their_mean_size": 25.0}}}, {"quantity": "the reaction energy, in eV", "methods_and_checks": ["Plane-wave PAW DFT on slabs in the DFT code, with no zero-point terms. A learned potential proposed the structures, r²SCAN+rVV10 converged them, and any other method is a single point on those. This sort of step missed our check against measurements. Against 3 measured activation energies of hydrides' and HCl's sticking on Si(001) and Ge(001), with zero-point terms added and the lowest of our mechanisms for each, r²SCAN+rVV10 was off by 0.33 eV on average (98% of their mean size), and too low in each. On the same structures the error was 0.26 eV (77%) in HSE06-D3(BJ), 0.21 eV (62%) in rev-vdW-DF2, 0.19 eV (57%) in RPBE. An apparent activation energy of sticking is only a rough measure of the saddle's energy from the gas. RPBE has no dispersion term, so can put a state that dispersion binds, as it does a large adsorbed molecule, far too high. The methods' agreement is therefore also counted without it."], "members": [{"member": "Ge, at the two atoms of one dimer (bare Ge and bare Ge)", "r²SCAN+rVV10": -1.76, "HSE06-D3(BJ)": -1.83, "rev-vdW-DF2": -1.38, "RPBE": -0.93}, {"member": "Si, at the two atoms of one dimer (bare Si and bare Si)", "r²SCAN+rVV10": -2.49, "HSE06-D3(BJ)": -2.56, "rev-vdW-DF2": -2.26, "RPBE": -1.77}], "agreement": {"margin": 0.03, "all methods but RPBE": {"on_each_member's_sign": {"agree": 2, "disagree": 0}, "on_each_pair's_order": {"agree": 1, "disagree": 0}}, "all methods": {"on_each_member's_sign": {"agree": 2, "disagree": 0}, "on_each_pair's_order": {"agree": 1, "disagree": 0}}, "HSE06-D3(BJ) against r²SCAN+rVV10": {"on_each_member's_sign": {"agree": 2, "disagree": 0}, "on_each_pair's_order": {"agree": 1, "disagree": 0}, "mean_difference": -0.07, "mean_absolute_difference_as_percent_of_the_mean_size": 3.3, "mean_absolute_difference_in_changes_between_members_as_percent_of_their_mean_size": 0.0}, "rev-vdW-DF2 against r²SCAN+rVV10": {"on_each_member's_sign": {"agree": 2, "disagree": 0}, "on_each_pair's_order": {"agree": 1, "disagree": 0}, "mean_difference": 0.305, "mean_absolute_difference_as_percent_of_the_mean_size": 14.4, "mean_absolute_difference_in_changes_between_members_as_percent_of_their_mean_size": 20.5}, "RPBE against r²SCAN+rVV10": {"on_each_member's_sign": {"agree": 2, "disagree": 0}, "on_each_pair's_order": {"agree": 1, "disagree": 0}, "mean_difference": 0.775, "mean_absolute_difference_as_percent_of_the_mean_size": 36.5, "mean_absolute_difference_in_changes_between_members_as_percent_of_their_mean_size": 15.1}}}]}